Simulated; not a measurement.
{"formula": "YRhGe", "space_group": "P-62m", "property": "electric field gradients and quadrupole couplings", "method": {"name": "r²SCAN", "program": "dft", "known_error": "In our tests on 74 crystals, 83 quadrupole couplings of various elements lay typically 10% from the measured ones, and within 25% four times in five, though small ones can be far off."}, "notes": ["The gradients are for atoms at rest. Vzz is the tensor's principal value of largest size. A coupling is the size of eQVzz/h, for the isotope's tabulated quadrupole moment Q (Stone, IAEA, INDC(NDS)-0833, 2021). A site's number counts its element's sites in the structure's order."], "caution": "Some of these results are doubtful; see the notes after them.", "structure": {"cell": {"a": 6.939, "c": 3.995}, "sites": [["Y", "3f", 0.4166, 0, 0], ["Rh", "3g", 0.7647, 0, 0.5], ["Ge", "1a", 0, 0, 0], ["Ge", "2d", "1/3", "2/3", 0.5]], "relaxed_in": "r²SCAN", "starting_structure": "a calculated one from the Open Quantum Materials Database"}, "values": {"sites": {"Y": {"Vzz_1e21_V_per_m2": -0.72, "asymmetry": 0.59}, "Rh": {"Vzz_1e21_V_per_m2": 1.89, "asymmetry": 0.83}, "Ge1": {"Vzz_1e21_V_per_m2": -2.77, "asymmetry": 0.0, "Vzz_axis": "along c", "isotope": "73Ge", "quadrupole_coupling_size_MHz": 13.1, "highest_NQR_line_MHz": 2.19}, "Ge2": {"Vzz_1e21_V_per_m2": -8.8, "asymmetry": 0.0, "Vzz_axis": "along c", "isotope": "73Ge", "quadrupole_coupling_size_MHz": 41.7, "highest_NQR_line_MHz": 6.95}}}, "ground_state": {"method": "r²SCAN", "program": "dft", "energy_above_hull_meV_per_atom": 30, "magnetic_order": "none"}, "notes_on_the_results": {"notes": ["By Löwdin's projections, Ge1's p orbital along the axis of Vzz holds 0.98 electrons, and the two across it 0.99 each on average; Ge2's p orbital along the axis of Vzz holds 1.13 electrons, and the two across it 1.05 each on average. These counts move charge from anions to cations, so they compare only between sites with like neighbours, and to about 0.03 electron. In our tests an imbalance of under 0.2 electron followed the gradient poorly.", "At Y and Rh, a coarser mesh of k-points may change the gradient by up to a quarter, or by 0.04 × 10²¹ V/m² where it is small.", "Where the asymmetry is near 1, Vzz's sign and axis say little.", "The remaining notes are on the crystal's structure and ground state.", "The crystal lies 30 meV per atom above another structure of this formula, one from the Materials Project in space group Pnma."]}, "run_times": {"this_property": ["r²SCAN single point with electric field gradients (9 atoms, 3,024 k-points): 29 s on 16 vCPUs (Intel Xeon).", "r²SCAN single point with electric field gradients (9 atoms, 1,296 k-points): 50 s on 4 vCPUs (Intel Xeon).", "r²SCAN single point (9 atoms, 637 k-points): 41 s on 4 vCPUs (Intel Xeon).", "Together these used 14 vCPU-minutes."]}}